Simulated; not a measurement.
{"formula": "CaPt2Sn", "space_group": "P6_3/mmc", "property": "optical response and colour of a metal", "method": {"name": "r²SCAN", "program": "dft", "known_error": "In our tests on 21 metals, its reflectance near 633 nm missed the measured one by 4 percentage points in the median, but by 19 to 28 in copper, TiN and AuAl₂, and in an earlier test by 38 in VN."}, "notes": ["The spectrum is that of independent particles, without local fields or spin–orbit coupling. The free electrons' damping isn't calculated, but taken as 0.1 eV. The transitions between bands are smeared by 0.1 eV, and their lifetimes, which would smooth peaks and dips, are left out.", "A reflectance is a flat surface's at normal incidence, and the colour is that of its mirror reflection in daylight. They and ε are means over polarisations. The film is free-standing and has that mean ε, and the sunlight is AM1.5G. The sphere is far smaller than the wavelength, and a value for a range is a mean over photon energy. The dip is the lowest clear local minimum from 390 to 750 nm, and its place is only rough.", "The lowest plasmon is taken as the first energy at which ε₁ rises through zero with an ε₂ under 2, or under 5 if that zero is sharp. The strongest peak of energy loss can lie far higher. Over 8 eV ε₁ often grazes zero, so the plasmon can be many eV wide, and another zero could have counted. Its energy hasn't been tested against measurement."], "structure": {"cell": {"a": 4.53, "c": 9.154}, "sites": [["Ca", "2c", "1/3", "2/3", 0.25], ["Pt", "4f", "1/3", "2/3", 0.5845], ["Sn", "2a", 0, 0, 0]], "relaxed_in": "r²SCAN", "starting_structure": "a calculated one from the Alexandria database"}, "values": {"unscreened_plasma_energy_of_free_electrons_eV": 5.64, "least_unscreened_plasma_energy_over_polarisations_eV": 4.39, "polarisation_of_plasmon_and_onset": "across c", "lowest_plasmon_eV": 12.6, "interband_onset_eV": null, "reflectance_percent": {"450 nm": 45, "550 nm": 53, "633 nm": 55, "650 nm": 57}, "permittivity_at_633_nm": {"ε1": -4.7, "ε2": 11}, "dip_in_reflectance": {"wavelength_nm": 420, "reflectance_percent": 39}, "interband_ε2": {"0.5 eV": 73, "0.75 eV": 39, "1 eV": 18, "1.25 eV": 13, "1.5 eV": 11, "2 eV": 11, "3 eV": 9.0, "5 eV": 6.3}, "plasmonic_quality_−ε1/ε2_at_633_nm": 0.43, "colour_CIELAB": {"L*": 78, "a*": -4, "b*": 7, "C*": 8}, "sunlight_absorbed_by_an_opaque_piece_percent": 36, "daylight_through_a_10_nm_film_percent": 35, "width_of_hyperbolic_range_eV": 0.0, "absorption_of_a_small_sphere_in_water_um2_per_um3": {"400 to 700 nm": 26, "700 to 1350 nm": 6.3}, "mean_interband_ε2_from_800_to_2500_nm": 27}, "ground_state": {"method": "r²SCAN", "program": "dft", "energy_above_hull_meV_per_atom": 89, "magnetic_order": "none"}, "notes_on_the_results": {"notes": ["The free electrons' plasma energy is 5.64 eV (6.2 across c and 4.4 along c). The plasmon is given for light polarised across c, where the crystal conducts best. That polarisation's ε₁ first rises through zero at 4.74 eV, but with an ε₂ of 5.2 that is too damped to count as a plasmon. The lowest zero that is sharp, or has little loss, is the plasmon at 12.60 eV.", "Up to 8 eV, the mean ε₂ of the transitions between bands has a local peak of 6.5 at 6.0 eV. For light polarised across c, the ε₂ of the transitions between bands is already over 1 at 0.3 eV, the lowest energy that is looked at, so no onset is given. A clear window, in which it stays under 1 just above the plasmon, is looked for only where the plasmon lies under 5 eV.", "At 633 nm, by axis, ε is −6.2 + 11i across c and −1.8 + 11i along c. Depending on the polarisation, it reflects 58% across c and 47% along c, a contrast of 11 points.", "Between 0.5 and 5 eV, a small sphere of it in water absorbs with its most prominent peak at 2.80 eV, where its cross-section for each volume is 39 μm² per μm³ and ε is −0.99 + 6.5i for the polarisation that absorbs most. By 5 eV that cross-section has risen further, to 55. The sphere's plasmon needs ε₁ near −3.5 and a small ε₂.", "From 3.00 eV to 4.73 eV, ε₁ is negative for one polarisation and positive for another, and that is the widest of several such stretches. But to count as hyperbolic it has to be larger in size than ε₂ in both, and no such range is 0.05 eV wide. Within that stretch it comes nearest at 3.96 eV, where ε is −1.5 + 7.2i across c and 1.4 + 5.1i along c."]}, "run_times": {"this_property": ["r²SCAN single point with independent-particle optics (8 atoms, 500 k-points, 139 bands, k·p interpolation between the k-points): 2.1 min on 4 vCPUs (Intel Xeon)."]}}